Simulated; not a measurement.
{"formula": "MgCrN2", "space_group": "P6_3/mmc", "property": "a calculation that gave no result", "of": {"calculation": "magnetocrystalline anisotropy", "settings": {"functional": "r2SCAN", "self-consistent": false}}, "method": {"name": "magnetocrystalline anisotropy, for the crystal as relaxed in r²SCAN", "program": "dft"}, "notes": ["The remaining notes are on the crystal's structure and ground state.", "A non-collinear magnetic order, of which none was calculated, may be lower.", "r²SCAN can choose the wrong magnetic order, or give one to a crystal that really has none."], "caution": "The crystal's structure or ground state is in some doubt; see the notes after the results.", "structure": {"cell": {"a": 2.801, "c": 10.203}, "sites": [["Mg", "2a", 0, 0, 0], ["Cr", "2c", "1/3", "2/3", 0.25], ["N", "4f", "1/3", "2/3", 0.634]], "relaxed_in": "r²SCAN", "starting_structure": "a calculated one from the Open Quantum Materials Database"}, "ground_state": {"method": "r²SCAN", "program": "dft", "energy_above_hull_meV_per_atom": 54, "magnetic_order": "antiferromagnetic"}, "notes_on_the_results": {"notes": ["The anisotropy is not settled, since the spins' response to spin–orbit coupling comes out unstable. An unstable response may be the method's fault, or the calculated collinear order may be no minimum.", "The remaining notes are on the crystal's structure and ground state.", "Another structure of this formula, one built by analogy with a form of MgMnN₂, in space group C2/m, lies 19 meV per atom below the crystal.", "Without a U, the gap in r²SCAN of a compound with moments on an open d shell can be several times too narrow."]}, "run_times": {"this_calculation": ["r²SCAN single point with force-theorem magnetic anisotropy, stopped by an error, 3 runs (32 atoms, 64 k-points, spin-polarised): 54 s to 3.1 min each on 16 vCPUs (AMD EPYC), summing to 5.3 min."]}}